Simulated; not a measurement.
{"film": "amorphous In–Zn oxide (In:Zn = 1:1)", "defect": "one added H", "method": "Plane-wave PAW DFT in VASP 6.6.1, with the potentials In_d, Ga_d_GW, Zn, O and H, at 450 eV, in a periodic amorphous cell of about 72 metal atoms, made self-consistent at the one k-point (¼, ¼, ¼). Each run begins with a rough one in PBEsol, which in a charged cell gives a BRMIX warning, as it starts from neutral atoms. Every run is a single point at a structure that r²SCAN relaxed in our DFT code, in a cell that a learned potential had quenched. A defect's structure is a minimum from a search about one site. It needn't be the lowest there, nor its charge the stable one. The cell has one defect for about 100 O, and a uniform background cancels any charge. Its O are matched to the perfect film's by the least movement, which also names any vacant site, and a distance from the defect is from the nearest of that site and its H. r²SCAN and LAK are meta-GGAs, and HSE06 is a screened hybrid. A shift is a core electron's binding energy, as XPS sees it, less its element's mean in the perfect cell. An initial-state shift has no hole, and is that of the depth of r²SCAN's 1s level, for the metals too. A shift with the hole comes from the cost in total energy of taking an electron from one atom's O 1s, In 3d, Ga 2p or Zn 2p shell and out of the cell, while the valence electrons relax, without spin, and the atoms and the other core electrons are held. That cost less the 1s level's depth is set against its mean over eight O, or two atoms of that metal, drawn at random from the perfect cell, and the difference is added to the initial-state shift. A defect's cell is aligned with the perfect one on the levels of the half of the atoms that lie furthest from the defect. The atoms described are any hydroxyl's O, the nearest metal to any H on metal and, where electrons are trapped, the nearby metal or pair of metals whose spheres gain most s electrons in r²SCAN. Beside an H, those must also match the metals that hold the electrons in our DFT code. If that leaves no O or no metal, the most changed one is added, which is that within 4 Å whose 1s level the defect moves most, up or down. In, Ga and Zn count as bonded to O within 2.65, 2.35 and 2.5 Å, and to H within 2.45, 2.2 and 2.25, and H to O within 1.3.", "film's_making": "The film is modelled by 7 cubic, periodic and stoichiometric cells of 162 atoms, with no surface and no hydrogen of their own. A learned potential cooled each from a melt, at 10 K/ps from 1,900 to 700 K, at no pressure. 5 more of this film's cells were dropped for beginning to crystallise. r²SCAN relaxed the cells to zero pressure, though a cube keeps a shear stress of about 1 GPa, and aged them: it put a vacancy (neutral, and +2) or a proton at each O, or a hydride beside each metal atom, relaxed, undid that and relaxed again, and kept any form that was over 0.04 eV lower with no O–O or metal–metal bond. A wider search can still find lower ones. A sputtered or ALD film isn't made so, and its structure may differ.", "known_errors": "An initial-state shift can have the wrong sign beside a defect: in our first 450 or so defects, r²SCAN's hole added 0.4 to 1.0 eV at a hydroxyl, and took 0.3 to 1.0 eV from a metal with trapped electrons, 0.2 ± 0.1 from a hydride's metal and 0.1 ± 0.2 from an O beside a vacancy. Beside a charged defect that was alone, with no free carriers, the shifts would be roughly 0.2 eV higher for each positive charge and lower for each negative one, which can be 100% of them, and that isn't added. The few drawn atoms leave the zero of the shifts with a hole unsure by about 0.04 eV, or 8% of a shift of 0.5 eV. In five defects' cells, a cutoff of 600 eV or four k-points moved r²SCAN's shifts by at most 0.01 eV, or 2% of their mean size. Between gases, such shifts were within about 5% of those of PySCF with all electrons, though each metal had only two or three gases. No larger cell was tried, and no second code has repeated a film.", "lab_check": "Against hydroxyls' measured O 1s shifts in eight crystalline hydroxides and oxyhydroxides, r²SCAN's were 14% (0.16 eV) off on average, mostly too small, which passes our bar of 25%. LAK's and HSE06's were 12% off. In amorphous InGaZnO₄, ZnGa₂O₄ and ZnAl₂O₄, seven separations of O 1s from a metal's line, less the same in that metal's own oxide, were 92% (0.23 eV) off in r²SCAN, which misses that bar, though the sources themselves scatter by 0.1 to 0.3 eV. The shifts of metal–metal bonds in GaSe and InSe had the right sign and were 33% too small, but are too few for a test. No shift at a vacancy or a hydride was checked.", "series": "XPS shifts: added H atoms in amorphous In–Zn oxide (In:Zn = 1:1)", "cell": {"name": "cell 4, site 139", "atoms_with_no_defect": "In36 Zn36 O90", "side_Å": 12.76, "film's_density_g/cm³": 6.32}, "charge": "+1", "hydrogen_is": "a hydroxyl", "atoms_within_4_Å_of_the_defect_or_described_below,_by_their_numbers_in_this_cell,_xyz_in_Å": "H 162: 0.00 0.00 0.00; O 85: 0.40 0.93 0.05; O 108: -0.51 -1.48 -0.11; Zn 55: 0.14 -1.69 1.66; Zn 70: 0.85 1.38 -1.98; In 4: -1.39 2.20 0.00; O 92: -2.29 0.72 -1.17; In 25: 2.48 1.10 0.74; In 17: 0.20 -1.90 -2.29; In 8: -2.71 -1.23 -0.73; O 113: -0.06 0.06 -3.08; O 116: -1.49 2.06 2.18; O 121: -0.53 -0.89 3.24; O 155: 2.60 1.73 -1.39; O 139: 2.27 0.05 2.57; O 146: -0.61 2.65 -2.17; O 77: -3.30 -0.49 1.21; O 141: 1.82 -2.74 1.67; O 90: 2.41 -1.82 -2.13; In 15: 2.73 -2.56 -0.19; O 79: 3.75 -0.63 -0.01; O 126: -1.72 -2.73 -2.08; O 93: 0.80 -3.69 -0.91; In 6: -2.43 0.19 3.05; In 18: -1.17 -3.74 -0.18; In 14: -2.02 1.38 -3.07; O 97: 1.83 3.11 1.64; Zn 39: 0.26 2.69 2.90", "atoms": [{"line": "O 1s of atom 85", "is": "a hydroxyl's O", "neighbours_(and_how_many_O_each_metal_has)": "Zn at 2.13 Å (4 O), In at 2.19 Å (6 O), In at 2.20 Å (6 O); H at 1.010 Å", "from_the_defect_Å": 1.01, "in_the_perfect_film": "Zn at 2.07 Å (5 O), Zn at 2.09 Å (4 O), In at 2.12 Å (6 O), In at 2.18 Å (6 O)", "moved_from_there_Å": 0.22, "initial-state_shift_in_r²SCAN_eV": 0.73, "of_which_the_change_from_the_perfect_film_eV": 0.81, "shift_with_the_hole_eV": {"r²SCAN": 1.37, "LAK": 1.52, "HSE06": 1.41}}, {"line": "Zn 2p of atom 55", "is": "the most changed metal within 4 Å", "neighbours": "O at 1.89, 1.90, 1.98 and 2.37 Å; nearest metal Zn at 2.81 Å", "from_the_defect_Å": 2.37, "in_the_perfect_film": "O at 1.91, 1.95, 2.07, 2.25 and 2.50 Å; nearest metal In at 3.09 Å", "moved_from_there_Å": 0.89, "initial-state_shift_in_r²SCAN_eV": 0.6, "of_which_the_change_from_the_perfect_film_eV": 0.52, "shift_with_the_hole_eV": {"r²SCAN": 0.54, "LAK": 0.54, "HSE06": 0.54}}], "other_atoms_within_4_Å": {"columns": "the atom (and its neighbours), its distance from the defect in Å, its initial-state shift in r²SCAN, and the change in that from the perfect film, in eV", "rows": ["O 108 (In3Zn) 1.57 -0.04 0.47", "Zn 70 (4 O) 2.56 0.39 0.18", "In 4 (6 O) 2.60 0.12 0.07", "O 92 (In3) 2.67 -0.34 0.10", "In 25 (6 O) 2.81 0.34 0.22", "In 17 (6 O) 2.98 0.22 0.20", "In 8 (6 O) 3.07 -0.66 0.18", "O 113 (In2Zn2) 3.08 0.30 0.05", "O 116 (In3Zn) 3.35 0.29 0.04", "O 121 (In2Zn2) 3.40 0.30 0.12", "O 155 (In3Zn) 3.42 0.17 0.11", "O 139 (In2Zn2, was In2Zn3) 3.43 0.11 0.01", "O 146 (In3Zn) 3.48 0.20 0.07", "O 77 (In3Zn) 3.54 -0.36 0.09", "O 141 (InZn3) 3.69 0.70 0.28", "O 90 (In4) 3.70 0.69 0.12", "In 15 (5 O) 3.75 0.44 0.14", "O 79 (In3Zn) 3.80 0.57 0.12", "O 126 (In4) 3.83 -0.17 0.36", "O 93 (In4) 3.89 -0.03 0.22", "In 6 (6 O) 3.90 0.07 0.05", "In 18 (6 O) 3.93 0.12 0.39", "In 14 (5 O) 3.93 0.14 0.02", "O 97 (In3Zn) 3.96 0.28 0.04", "Zn 39 (4 O) 3.97 0.10 -0.05"]}, "initial-state_shifts_in_r²SCAN_of_the_cell's_89_O_other_than_a_hydroxyl's": {"mean_change_from_the_perfect_film_of_the_15_within_4_Å_eV": 0.15, "greatest_eV": {"here": 0.7, "at_the_same_sites_in_the_perfect_film": 0.67}, "number_over_+0.8_eV": {"here": 0, "at_the_same_sites_in_the_perfect_film": 0}}, "rough_addition_to_the_shifts_beside_the_defect_if_it_were_alone,_with_no_background_or_free_carriers,_as_a_point_charge_in_the_film's_calculated_static_permittivity_eV": 0.18, "mean_seconds_for_one_hole_on_16_vCPUs,_with_the_last_two_starting_from_r²SCAN's_orbitals": {"the start in PBEsol": 269, "r²SCAN": 726, "LAK": 718, "HSE06": 2204}, "run_times": ["r²SCAN ground state, with core levels and field gradients, in VASP, 2 runs (162 to 163 atoms): 439 to 1,106 s each on 16 vCPUs (Intel Xeon).", "single points with a core hole in r²SCAN, then LAK, then HSE06, in VASP, 2 runs (163 atoms): 3,064 to 4,771 s each on 16 vCPUs (Intel Xeon).", "LAK ground state, with core levels and field gradients, in VASP (163 atoms): 796 s on 16 vCPUs (Intel Xeon).", "HSE06 ground state, with core levels and field gradients, in VASP (163 atoms): 3,025 s on 16 vCPUs (Intel Xeon)."]}